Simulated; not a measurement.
{"formula": "Na2TeO4", "space_group": "Pbcn", "property": "orbital make-up of the electronic states", "method": {"name": "r²SCAN, with Löwdin's projections of the states", "program": "our DFT code", "known_error": "In our tests on 61 crystals, our DFT code and VASP agreed within 0.05 eV on a centre and 1 point on a share nine times in ten, but another choice of orbitals often changes a share by 10 to 60% of itself, and typically moves a centre by 0.1 eV, or by 0.3 for an early metal's d and 0.7 for a metal's p."}, "notes": ["Our DFT code projects the states on free atoms' orbitals, made orthogonal by Löwdin's method, and our own script averages over energy, so counts and shares are approximate.", "A shell's centre is the mean energy of the middle 80% of its filled states, over all its element's atoms, and its marks are the means around their 10% and 90% points. Its count includes its share of the bonds, so a formally empty shell has one too.", "What a shell has below the lowest energy that is counted, as in the 2s bands of N, O and F, is left out, so its count can be short.", "Energies are from the valence-band top, and states are counted down to −12 eV, or −17 for Te 5s. A shell may have gaps between its marks, so its centre is a mean and needn't be a level. Weight in a distant band can pull a mark far out, and the centre too.", "The shares of the highest filled and the lowest empty state are means over any states that are degenerate with them. Those within 0.3 eV can differ, since a flatter band nearby can outweigh that state.", "These states are calculated without spin–orbit coupling, which would split Te 5p.", "The remaining notes are on the crystal's structure and ground state.", "The gap in r²SCAN is typically 20 to 30% too narrow, by our tests."], "caution": "Some of these results are doubtful; see the notes after them.", "structure": {"cell": {"a": 5.736, "b": 12.151, "c": 5.214}, "sites": [["Na", "4c", 0, 0.1415, 0.25], ["Na", "4c", 0, 0.7247, 0.25], ["Te", "4c", 0, 0.4282, 0.25], ["O", "8d", 0.1791, 0.4494, 0.5716], ["O", "8d", 0.2024, 0.3256, 0.1119]], "relaxed_in": "r²SCAN", "starting_structure": "a measured one from the Crystallography Open Database"}, "values": {"filled_shells": {"Te 5s": {"electrons_per_atom": 0.7, "centre_eV": -9.24, "lower_mark_eV": -10.5, "upper_mark_eV": -7.8}, "Te 5p": {"electrons_per_atom": 1.3, "centre_eV": -5.04, "lower_mark_eV": -6.5, "upper_mark_eV": -3.1}, "O 2p": {"electrons_per_atom": 5.1, "centre_eV": -2.05, "lower_mark_eV": -5.6, "upper_mark_eV": -0.4}}, "shares_within_0.3_eV_of_the_valence_band_top_percent": {"O 2p": 98, "the rest": 2}, "shares_within_0.3_eV_of_the_conduction_band_bottom_percent": {"O 2p": 37, "Te 5s": 22, "Te 5p": 1, "the rest": 40}, "shares_of_the_highest_filled_state_percent": {"O 2p": 99, "the rest": 1}, "shares_of_the_lowest_empty_state_percent": {"O 2p": 32, "Te 5s": 21, "Te 5p": 1, "the rest": 46}}, "ground_state": {"method": "r²SCAN", "program": "our DFT code", "energy_above_hull_meV_per_atom": 0, "magnetic_order": "none"}, "notes_on_the_results": {"notes": ["The rest of the states lies in shells that aren't named, such as most elements' outer s, or in no orbital, as between the atoms. At the conduction-band bottom it is so large that the named shells are a poor description. Most metals' empty p shells aren't projected on, so their neighbours' counts and shares take in part of that weight."]}, "run_times": {"this_property": ["Our DFT code, r²SCAN single point with density of states (28 atoms, 75 k-points, 550-point k-mesh for the density of states): 32 s on 16 vCPUs (AMD EPYC)."]}}